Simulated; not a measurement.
{"formula": "Cu3Au2", "space_group": "Immm", "property": "orbital make-up of the electronic states", "method": {"name": "r²SCAN, with Löwdin's projections of the states", "program": "our DFT code", "known_error": "In our tests on 61 crystals, our DFT code and VASP agreed within 0.05 eV on a centre and 1 point on a share nine times in ten, but another choice of orbitals often changes a share by 10 to 60% of itself, and typically moves a centre by 0.1 eV, or by 0.3 for an early metal's d and 0.7 for a metal's p."}, "notes": ["Our DFT code projects the states on free atoms' orbitals, made orthogonal by Löwdin's method, and our own script averages over energy, so counts and shares are approximate.", "A shell's centre is the mean energy of the middle 80% of its filled states, over all its element's atoms, and its marks are the means around their 10% and 90% points. Its count includes its share of the bonds, so a formally empty shell has one too.", "Energies are from the Fermi level, and states are counted down to −12 eV. A shell may have gaps between its marks, so its centre is a mean and needn't be a level. Weight in a distant band can pull a mark far out, and the centre too.", "Densities of states are of both spins, and are converged to about 5%, except beside narrow peaks and in dips. Those at the Fermi level are averaged over about 0.1 eV, so beside a steep edge they take in its tail.", "These states are calculated without spin–orbit coupling, which would split Au 5d."], "caution": "Some of these results are doubtful; see the notes after them.", "values": {"filled_shells": {"Cu 3d": {"electrons_per_atom": 9.8, "centre_eV": -2.75, "lower_mark_eV": -4.5, "upper_mark_eV": -1.7}, "Au 5d": {"electrons_per_atom": 9.8, "centre_eV": -4.66, "lower_mark_eV": -6.5, "upper_mark_eV": -2.3}}, "states_at_the_fermi_level_per_eV_per_atom": 0.27, "mean_states_per_eV_per_atom_in_ranges_from_the_fermi_level": {"−1.5 to 0 eV": 0.32, "−0.3 to 0 eV": 0.27, "0 to 0.3 eV": 0.27, "0 to 1.5 eV": 0.26}, "shares_at_the_fermi_level_percent": {"Cu 3d": 21, "Au 5d": 12, "the rest": 67}, "states_at_the_fermi_level_per_eV_per_atom_of_its_element": {"Cu 3d": 0.097, "Au 5d": 0.08}}, "structure": {"cell": {"a": 2.765, "b": 3.442, "c": 14.77}, "sites": [["Cu", "2a", 0, 0, 0], ["Cu", "4i", 0, 0, 0.4158], ["Au", "4i", 0, 0, 0.185]], "relaxed_in": "r²SCAN", "starting_structure": "a calculated one from the Alexandria database"}, "ground_state": {"method": "r²SCAN", "program": "our DFT code", "energy_above_hull_meV_per_atom": 39, "magnetic_order": "none"}, "notes_on_the_results": {"notes": ["Within 1.5 eV of the Fermi level the density of states, per eV and atom and averaged over about 0.1 eV, is highest (0.89) at the lower end of that range. Within 1.5 eV of the Fermi level it is lowest (0.23) at the upper end of that range.", "The rest of the states lies in shells that aren't named, such as most elements' outer s, or in no orbital, as between the atoms. At the Fermi level it is so large that the named shells are a poor description. Most metals' empty p shells aren't projected on, so their neighbours' counts and shares take in part of that weight.", "The remaining notes are on the crystal's structure and ground state.", "Another structure of this formula, one from OQMD in space group P4/m, lies 30 meV per atom below the crystal."]}, "run_times": {"this_property": ["Our DFT code, r²SCAN single point with density of states (5 atoms, 13×13×13 k-mesh, 24×24×24 k-mesh for the density of states): 53 s on 16 vCPUs (Intel Xeon)."]}}